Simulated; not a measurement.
{"formula": "CeOs4P12", "space_group": "Im-3", "property": "cell", "units": {"volume": "Å³ per atom", "a": "Å"}, "notes": ["A calculated cell leaves out zero-point and thermal expansion, unless its method names them.", "The starting structure is a calculated one from the Materials Project, with 17 atoms in the primitive cell.", "Each ground state has the lowest of a few collinear magnetic orders, which needn't be the real crystal's.", "A method without structure_from relaxed the crystal itself. Its time sums all of its runs on this crystal, with any search of magnetic orders. A method with structure_from starts from that ground state, whose runs its time leaves out, and so does one with relaxed_again_from, which then relaxes the crystal by its own method. Runs on elements and free atoms, which many crystals share, are mostly left out too. Machines differ, so like runs' times can differ severalfold. K-points are counted before symmetry."], "calculated": {"the local density approximation": [{"method": "LDA", "program": "our DFT code", "values": {"volume": 15.11, "a": 8.009}, "magnetic_order": "none", "vCPU_hours": 0.25, "longest_run": "Our DFT code, LDA single point (34 atoms, 32 k-points, spin-polarised, light settings): 30 s on 16 vCPUs (AMD EPYC)"}], "GGAs": [{"method": "AM05", "program": "VASP 6.6.1", "values": {"volume": 15.21, "a": 8.026}, "magnetic_order": "none"}, {"method": "BLYP", "program": "our DFT code", "values": {"volume": 16.63, "a": 8.27}, "magnetic_order": "none", "vCPU_hours": 0.21, "longest_run": "Our DFT code, BLYP single point (34 atoms, 32 k-points, spin-polarised, light settings): 29 s on 4 vCPUs (AMD EPYC)"}, {"method": "PBE", "program": "our DFT code", "values": {"volume": 15.74, "a": 8.119}, "magnetic_order": "none", "vCPU_hours": 0.24, "longest_run": "Our DFT code, PBE single point (34 atoms, 32 k-points, spin-polarised, light settings): 28 s on 16 vCPUs (AMD EPYC)"}, {"method": "PBEsol", "program": "our DFT code", "values": {"volume": 15.32, "a": 8.046}, "magnetic_order": "none", "vCPU_hours": 0.2, "longest_run": "Our DFT code, PBEsol single point (34 atoms, 3×3×3 k-mesh, spin-polarised, light settings): 22 s on 4 vCPUs (AMD EPYC)"}, {"method": "revPBE", "program": "our DFT code", "values": {"volume": 15.9, "a": 8.145}, "magnetic_order": "none", "vCPU_hours": 0.21, "longest_run": "Our DFT code, revPBE relaxation (17 atoms, 5×5×5 k-mesh, 6 steps): 24 s on 4 vCPUs (AMD EPYC)"}, {"method": "RPBE", "program": "our DFT code", "values": {"volume": 15.95, "a": 8.155}, "magnetic_order": "none", "vCPU_hours": 0.2, "longest_run": "Our DFT code, RPBE single point (17 atoms, 4×4×4 k-mesh, spin-polarised, light settings): 39 s on 4 vCPUs (AMD EPYC)"}, {"method": "PBEsol, at 300 K with vibrations, on the crystal relaxed again in that", "program": "Our DFT code; the learned potential PET-OMat", "relaxed_again_from": "r²SCAN", "calculation": "quasi-harmonic phonons", "notes": ["Learned potentials only chose its wavevectors and screened its stability."], "values": {"volume": 15.43}, "details": {"volume": "and 15.32 without them"}, "vCPU_hours": 0.6, "longest_run": "Our DFT code, PBEsol single point (34 atoms, 48 k-points): 21 s on 16 vCPUs (Intel Xeon)"}], "GGAs with dispersion forces": [{"method": "BEEF-vdW", "program": "VASP 6.6.1", "values": {"volume": 15.76, "a": 8.123}, "magnetic_order": "none"}, {"method": "optB86b-vdW", "program": "VASP 6.6.1", "values": {"volume": 15.65, "a": 8.103}, "magnetic_order": "none"}, {"method": "optB88-vdW", "program": "VASP 6.6.1", "values": {"volume": 15.94, "a": 8.153}, "magnetic_order": "none"}, {"method": "PBE+D3", "program": "our DFT code", "values": {"volume": 15.29, "a": 8.04}, "magnetic_order": "none", "vCPU_hours": 0.21, "longest_run": "Our DFT code, PBE+D3 single point (17 atoms, 32 k-points, spin-polarised): 21 s on 4 vCPUs (AMD EPYC)"}, {"method": "rev-vdW-DF2", "program": "VASP 6.6.1", "values": {"volume": 15.66, "a": 8.106}, "magnetic_order": "none"}, {"method": "revPBE+D3", "program": "our DFT code", "values": {"volume": 15.01, "a": 7.992}, "magnetic_order": "none", "vCPU_hours": 0.28, "longest_run": "Our DFT code, revPBE+D3 single point (34 atoms, 32 k-points, spin-polarised, light settings): 36 s on 16 vCPUs (Intel Xeon)"}, {"method": "rVV10", "program": "VASP 6.6.1", "values": {"volume": 16.24, "a": 8.204}, "magnetic_order": "none"}, {"method": "vdW-DF-cx", "program": "VASP 6.6.1", "values": {"volume": 15.48, "a": 8.074}, "magnetic_order": "none"}, {"method": "vdW-DF2", "program": "VASP 6.6.1", "values": {"volume": 17.16, "a": 8.355}, "magnetic_order": "ferrimagnetic, undecided"}, {"method": "vdW-DF3-opt2", "program": "VASP 6.6.1", "values": {"volume": 15.63, "a": 8.099}, "magnetic_order": "none"}], "meta-GGAs": [{"method": "LAK", "program": "VASP 6.6.1", "values": {"volume": 15.76, "a": 8.123}, "magnetic_order": "antiferromagnetic"}, {"method": "MS2", "program": "VASP 6.6.1", "values": {"volume": 15.33, "a": 8.048}, "magnetic_order": "antiferromagnetic, undecided"}, {"method": "OFR2", "program": "VASP 6.6.1", "values": {"volume": 15.5, "a": 8.077}, "magnetic_order": "none"}, {"method": "revTPSS", "program": "VASP 6.6.1", "values": {"volume": 15.33, "a": 8.048}, "magnetic_order": "none"}, {"method": "r²SCAN", "program": "our DFT code", "values": {"volume": 15.57, "a": 8.09}, "magnetic_order": "antiferromagnetic", "vCPU_hours": 2.4, "longest_run": "Our DFT code, r²SCAN single point (17 atoms, 32 k-points, spin-polarised): 83 s on 4 vCPUs (AMD EPYC)"}, {"method": "r²SCAN+D3", "program": "our DFT code", "values": {"volume": 15.37, "a": 8.055}, "magnetic_order": "antiferromagnetic", "vCPU_hours": 2.8, "longest_run": "Our DFT code, r²SCAN+D3 single point with band energies (34 atoms, 108 k-points, bands at 23 k-points, spin-polarised): 2.1 min on 16 vCPUs (AMD EPYC)"}, {"method": "r²SCAN+D4", "program": "our DFT code", "values": {"volume": 15.44, "a": 8.067}, "magnetic_order": "antiferromagnetic", "vCPU_hours": 3.7, "longest_run": "Our DFT code, r²SCAN+D4 relaxation (17 atoms, 6×6×6 k-mesh, spin-polarised, 4 steps): 2.2 min on 16 vCPUs (Intel Xeon)"}, {"method": "r²SCAN+rVV10", "program": "our DFT code", "values": {"volume": 15.48, "a": 8.074}, "magnetic_order": "antiferromagnetic", "vCPU_hours": 4.6, "longest_run": "Our DFT code, r²SCAN+rVV10 relaxation (17 atoms, 6×6×6 k-mesh, spin-polarised, 4 steps): 2.2 min on 16 vCPUs (Intel Xeon)"}, {"method": "r²SCAN, at 300 K with vibrations", "program": "Our DFT code; the learned potential PET-OMat", "structure_from": "r²SCAN", "calculation": "quasi-harmonic phonons", "magnetic_order_of_its_ground_state": "antiferromagnetic", "notes": ["Learned potentials only chose its wavevectors and screened its stability."], "values": {"volume": 15.69}, "details": {"volume": "and 15.57 without them"}, "vCPU_hours": 17, "longest_run": "Our DFT code, r²SCAN single point (34 atoms, 48 k-points, spin-polarised): 16 min on 16 vCPUs (Intel Xeon)"}], "hybrid functionals": [{"method": "B3LYP", "program": "our DFT code", "values": {"volume": 16.07, "a": 8.175}, "magnetic_order": "antiferromagnetic", "vCPU_hours": 27, "longest_run": "Our DFT code, B3LYP single point (34 atoms, 16 k-points, spin-polarised): 23 min on 16 vCPUs (Intel Xeon)"}, {"method": "HSE06", "program": "our DFT code", "values": {"volume": 15.35, "a": 8.052}, "magnetic_order": "antiferromagnetic", "vCPU_hours": 35, "longest_run": "Our DFT code, HSE06 relaxation (34 atoms, 16 k-points, spin-polarised, 5 steps): 39 min on 16 vCPUs (Intel Xeon)"}, {"method": "HSE06+D3", "program": "our DFT code", "values": {"volume": 14.85, "a": 7.963}, "magnetic_order": "antiferromagnetic", "vCPU_hours": 26, "longest_run": "Our DFT code, HSE06+D3 relaxation (34 atoms, 16 k-points, spin-polarised, 5 steps): 43 min on 16 vCPUs (Intel Xeon)"}, {"method": "HSEsol", "program": "our DFT code", "values": {"volume": 15.11, "a": 8.009}, "magnetic_order": "antiferromagnetic", "vCPU_hours": 34, "longest_run": "Our DFT code, HSEsol relaxation (34 atoms, 16 k-points, spin-polarised, 5 steps): 44 min on 16 vCPUs (Intel Xeon)"}, {"method": "PBE0", "program": "our DFT code", "values": {"volume": 15.34, "a": 8.05}, "magnetic_order": "antiferromagnetic", "vCPU_hours": 25, "longest_run": "Our DFT code, PBE0 relaxation (34 atoms, 16 k-points, spin-polarised, 5 steps): 21 min on 16 vCPUs (Intel Xeon)"}, {"method": "r²SCAN0", "program": "our DFT code", "values": {"volume": 15.3, "a": 8.042}, "magnetic_order": "ferrimagnetic", "vCPU_hours": 24, "longest_run": "Our DFT code, r²SCAN0 relaxation (34 atoms, 16 k-points, spin-polarised, 5 steps): 31 min on 16 vCPUs (Intel Xeon)"}, {"method": "r²SCANh", "program": "our DFT code", "values": {"volume": 15.45, "a": 8.068}, "magnetic_order": "antiferromagnetic", "vCPU_hours": 31, "longest_run": "Our DFT code, r²SCANh single point (34 atoms, 16 k-points, spin-polarised): 16 min on 16 vCPUs (AMD EPYC)"}]}, "without_a_value": [{"methods": ["AFQMC on the volume, on r²SCAN in our DFT code"], "why": "Our set-up doesn't run it: As it's set up here, AFQMC walks closed shells at one k-point, so it takes only an insulator without moments, and this crystal isn't one."}]}